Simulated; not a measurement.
{"formula": "LaInO3", "space_group": "Pnma", "property": "band gap", "method": {"name": "HSE06, without phonons or spin–orbit coupling, but for the values that name the coupling", "program": "dft"}, "caution": "The crystal's structure or ground state is in some doubt; see the notes after the results.", "values": {"band_gap_eV": 4.31, "gap_type": "direct", "valence_top_at": "Γ", "conduction_bottom_at": "Γ", "least_direct_gap_eV": 4.31, "band_gap_with_spin_orbit_eV": 4.31}, "structure": {"cell": {"a": 5.949, "b": 8.252, "c": 5.734}, "sites": [["La", "4c", 0.0533, 0.25, 0.4845], ["In", "4a", 0, 0, 0], ["O", "4c", 0.4552, 0.25, 0.6129], ["O", "8d", 0.1984, 0.5598, 0.6961]], "relaxed_in": "r²SCAN", "starting_structure": "a measured one from the Crystallography Open Database"}, "ground_state": {"method": "r²SCAN", "program": "dft", "energy_above_hull_meV_per_atom": 0, "band_gap_eV": 3.5, "magnetic_order": "none"}, "notes_on_the_results": {"notes": ["Spin–orbit coupling doesn't change the gap in r²SCAN on this structure, and so is taken not to change HSE06's.", "The remaining notes are on the crystal's structure and ground state.", "Only estimates put some other structures of this formula higher, so one may still be lower. They rest partly on a stored DFT result in the DFT code's r²SCAN, and partly on structures that a learned potential relaxed, and DFT didn't."], "on_the_method": {"known_error": "In our tests on crystals other than halides to which it gave 4 to 6 eV, HSE06 missed 14 measured band gaps by 0.4 eV on average, nearly always too narrow, and 28 edges of absorption by as much, either way."}}, "run_times": {"this_property": ["HSE06 single point with band energies (20 atoms, 24 k-points, bands at 2 k-points): 1.9 min on 16 vCPUs (AMD EPYC).", "r²SCAN+SOC single point with band energies (20 atoms, 36 k-points, with a search for the band edges): 6.9 min on 16 vCPUs (AMD EPYC).", "Together these used 2.3 vCPU-hours.", "Of these, the runs added for a study of the band edges with spin–orbit coupling used 1.8 vCPU-hours."]}}